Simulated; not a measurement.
{"formula": "Y4PI5", "space_group": "C2/m", "property": "optical response and colour of a metal", "method": {"name": "r²SCAN+rVV10", "program": "dft", "known_error": "In our tests on 21 metals, its reflectance near 633 nm missed the measured one by 4 percentage points in the median, but by 19 to 28 in copper, TiN and AuAl₂, and in an earlier test by 38 in VN."}, "notes": ["The spectrum is that of independent particles, without local fields or spin–orbit coupling. The free electrons' damping isn't calculated, but taken as 0.1 eV. The transitions between bands are smeared by 0.1 eV, and their lifetimes, which would smooth peaks and dips, are left out.", "A reflectance is a flat surface's at normal incidence, and the colour is that of its mirror reflection in daylight. They and ε are means over polarisations. The film is free-standing and has that mean ε, and the sunlight is AM1.5G. The sphere is far smaller than the wavelength, and a value for a range is a mean over photon energy.", "The lowest plasmon is taken as the first energy at which ε₁ rises through zero with an ε₂ under 2, or under 5 if that zero is sharp. The strongest peak of energy loss can lie far higher. Over 8 eV ε₁ often grazes zero, so the plasmon can be many eV wide, and another zero could have counted. Its energy hasn't been tested against measurement."], "caution": "Some of these results are doubtful; see the notes after them.", "values": {"unscreened_plasma_energy_of_free_electrons_eV": 1.9, "least_unscreened_plasma_energy_over_polarisations_eV": 0.65, "polarisation_of_plasmon_and_onset": "in the direction in which the crystal conducts best", "lowest_plasmon_eV": 16.29, "interband_onset_eV": null, "reflectance_percent": {"450 nm": 17, "550 nm": 33, "633 nm": 31, "650 nm": 32}, "permittivity_at_633_nm": {"ε1": 3.4, "ε2": 8.5}, "interband_ε2": {"0.5 eV": 13, "0.75 eV": 8.0, "1 eV": 3.4, "1.25 eV": 3.2, "1.5 eV": 6.9, "2 eV": 8.4, "3 eV": 2.2, "5 eV": 5.5}, "colour_CIELAB": {"L*": 63, "a*": -6, "b*": 21, "C*": 22}, "sunlight_absorbed_by_an_opaque_piece_percent": 66, "daylight_through_a_10_nm_film_percent": 55, "width_of_hyperbolic_range_eV": 0.65, "absorption_of_a_small_sphere_in_water_um2_per_um3": {"400 to 700 nm": 20, "700 to 1350 nm": 10}, "mean_interband_ε2_from_800_to_2500_nm": 6.4}, "structure": {"cell": {"a": 18.702, "b": 4.113, "c": 8.59, "beta": 103.13}, "sites": [["Y", "4i", 0.1443, 0, 0.0731], ["Y", "4i", 0.5, 0, 0.2064], ["P", "2a", 0, 0, 0], ["I", "2c", 0, 0, 0.5], ["I", "4i", 0.3283, 0, 0.1781], ["I", "4i", 0.3319, 0, 0.6554]], "relaxed_in": "r²SCAN+rVV10", "starting_structure": "a calculated one from the Alexandria database"}, "ground_state": {"method": "r²SCAN+rVV10", "program": "dft", "energy_above_hull_meV_per_atom": 6, "magnetic_order": "none"}, "notes_on_the_results": {"notes": ["The free electrons' plasma energy is 1.90 eV (3.1 along b, 0.8 at 28° from c and 0.7 at 41° from a). The plasmon is given for light polarised in the direction in which the crystal conducts best. That polarisation's ε₁ first rises through zero at 1.58 eV, but with an ε₂ of 3.0 that is too damped to count as a plasmon. With such a loss a zero counts only if its width is under a fifth of its energy, and this one's width is 0.74 eV. The lowest zero that is sharp, or has little loss, is the plasmon at 16.29 eV.", "Up to 8 eV, the mean ε₂ of the transitions between bands has local peaks of 14 at 0.6 eV, 9.4 at 1.8 eV and 8.1 at 6.6 eV. For light polarised in the direction in which the crystal conducts best, the ε₂ of the transitions between bands is already over 1 at 0.3 eV, the lowest energy that is looked at, so no onset is given. But it falls under 1 higher up. Counting only energies below 5 eV, it stays there longest from 2.82 eV, and that stretch ends at 3.44 eV. A clear window, in which it stays under 1 just above the plasmon, is looked for only where the plasmon lies under 5 eV.", "At 633 nm, by axis, ε is 1.6 + 3.3i along b, 2.7 + 14i at 11° from a and 6.0 + 8.2i at 24° from c. Depending on the polarisation, the reflectance runs from 18 to 46%, a contrast of 28 points.", "Between 0.5 and 5 eV, a small sphere of it in water absorbs with its most prominent peak at 2.40 eV, where its cross-section for each volume is 28 μm² per μm³ and ε is −1.5 + 5.9i for the polarisation that absorbs most. The sphere's plasmon needs ε₁ near −3.5 and a small ε₂.", "From 0.71 eV to 1.36 eV the crystal is hyperbolic: ε₁ is negative for one polarisation and positive for another, and in both larger in size than ε₂. The loss matters least at 1.04 eV, where ε is −11 + 4.4i along b and 9.2 + 0.62i at 6° from c. Its lower end is set by the negative ε₁, and just beyond it ε is −29 + 29i along b. Its upper end is set by the negative ε₁, and just beyond it ε is −2.5 + 2.5i along b.", "Its free electrons move almost only along one direction. Such a metal often opens a gap by a Peierls distortion, which needs a larger cell or less symmetry than the relaxation allows."]}, "run_times": {"this_property": ["r²SCAN+rVV10 single point with independent-particle optics (10 atoms, 192 k-points, 96-point k-mesh for the optics, 175 bands, k·p interpolation between the k-points): 76 s on 16 vCPUs (Intel Xeon)."]}}